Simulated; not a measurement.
{"formula": "SrRuIrP2", "space_group": "I-4m2", "property": "orbital make-up of the electronic states", "method": {"name": "r²SCAN, with Löwdin's projections of the states", "program": "our DFT code", "known_error": "In our tests on 61 crystals, our DFT code and VASP agreed within 0.05 eV on a centre and 1 point on a share nine times in ten, but another choice of orbitals often changes a share by 10 to 60% of itself, and typically moves a centre by 0.1 eV, or by 0.3 for an early metal's d and 0.7 for a metal's p."}, "notes": ["Our DFT code projects the states on free atoms' orbitals, made orthogonal by Löwdin's method, and our own script averages over energy, so counts and shares are approximate.", "A shell's centre is the mean energy of the middle 80% of its filled states, over all its element's atoms, and its marks are the means around their 10% and 90% points. Its count includes its share of the bonds, so a formally empty shell has one too.", "Energies are from the Fermi level, and states are counted down to −12 eV, or −17 for P 3p. A shell may have gaps between its marks, so its centre is a mean and needn't be a level. Weight in a distant band can pull a mark far out, and the centre too.", "Densities of states are of both spins, and are converged to about 5%, except beside narrow peaks and in dips. Those at the Fermi level are averaged over about 0.1 eV, so beside a steep edge they take in its tail.", "The rest of the states lies in shells that aren't named, such as most elements' outer s, or in no orbital, as between the atoms. Most metals' empty p shells aren't projected on, so their neighbours' counts and shares take in part of that weight.", "The empty d shell of Sr is projected on for the shares, and not for the counts.", "The d shell of Sr is wide enough to take in part of the neighbours' states, so its weight at the Fermi level can be too high.", "These states are calculated without spin–orbit coupling, which would split Ir 5d."], "structure": {"cell": {"a": 3.987, "c": 11.756}, "sites": [["Sr", "2a", 0, 0, 0], ["Ru", "2c", 0, 0.5, 0.25], ["Ir", "2d", 0, 0.5, 0.75], ["P", "4e", 0, 0, 0.3528]], "relaxed_in": "r²SCAN", "starting_structure": "a calculated one from the Alexandria database"}, "values": {"filled_shells": {"Ru 4d": {"electrons_per_atom": 7.3, "centre_eV": -3.21, "lower_mark_eV": -6.1, "upper_mark_eV": -1.2}, "Ir 5d": {"electrons_per_atom": 7.9, "centre_eV": -4.06, "lower_mark_eV": -6.5, "upper_mark_eV": -1.6}, "P 3p": {"electrons_per_atom": 3.7, "centre_eV": -4.94, "lower_mark_eV": -7.0, "upper_mark_eV": -1.5}}, "states_at_the_fermi_level_per_eV_per_atom": 0.3, "mean_states_per_eV_per_atom_in_ranges_from_the_fermi_level": {"−1.5 to 0 eV": 0.36, "−0.3 to 0 eV": 0.27, "0 to 0.3 eV": 0.35, "0 to 1.5 eV": 0.58}, "shares_at_the_fermi_level_percent": {"P 3p": 25, "Sr 4d": 23, "Ru 4d": 21, "Ir 5d": 14, "the rest": 17}, "states_at_the_fermi_level_per_eV_per_atom_of_its_element": {"Sr 4d": 0.34, "Ru 4d": 0.32, "Ir 5d": 0.2, "P 3p": 0.19}}, "ground_state": {"method": "r²SCAN", "program": "our DFT code", "energy_above_hull_meV_per_atom": 17, "magnetic_order": "none"}, "notes_on_the_results": {"notes": ["Within 1.5 eV of the Fermi level the density of states, per eV and atom and averaged over about 0.1 eV, is highest (1.34) at +1.20 eV. Within 1.5 eV of the Fermi level it is lowest (0.26) at −0.30 eV."]}, "run_times": {"this_property": ["Our DFT code, r²SCAN single point with density of states, 2 runs (5 atoms, 10×10×10 k-mesh, 17×17×17 k-mesh for the density of states): 54 to 67 s each on 4 vCPUs (AMD EPYC).", "Of these, the runs added for the analysis of the shells (methods run: r²SCAN) used 4.5 vCPU-minutes.", "Of these, the runs added for the analysis of the Fermi level (methods run: r²SCAN) used 3.6 vCPU-minutes.", "A calculation may also rest on runs that weren't added for it."]}}